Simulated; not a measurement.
{"formula": "Ti2Fe2CoIrGa2", "space_group": "P-4m2", "property": "magnetic moments under pressure", "method": {"name": "r²SCAN, from cells of slightly less and more volume with the shape and atoms relaxed, at 0 K", "program": "dft", "known_error": "In our tests of r²SCAN on three strongly magnetic metals, the net moment's fall with pressure was within 12% of the measured one in two of them, but three times too small in YFe₂, and in 29 crystals whose d ln m/d ln V was 1 or more, another meta-GGA found no magnetic order in half, and typically differed by a factor of two in the rest."}, "notes": ["The values leave out spin–orbit coupling.", "The remaining notes are on the crystal's structure and ground state.", "r²SCAN puts the magnetic metals Cr, Fe and Co too low in energy beside many of their compounds, so one that has been made can seem unstable, most of all where that element is among its competing phases."], "caution": "The crystal's structure or ground state is in some doubt; see the notes after the results.", "structure": {"cell": {"a": 4.144, "c": 5.874}, "sites": [["Ti", "2g", 0, 0.5, 0.2433], ["Fe", "1a", 0, 0, 0], ["Fe", "1c", 0.5, 0.5, 0.5], ["Co", "1b", 0.5, 0.5, 0], ["Ir", "1d", 0, 0, 0.5], ["Ga", "2g", 0, 0.5, 0.7595]], "relaxed_in": "r²SCAN", "starting_structure": "a calculated one from the Open Quantum Materials Database"}, "values": {"log_moment_slope_with_log_volume": 17.1, "hydrostatic_bulk_modulus_GPa": 201}, "ground_state": {"method": "r²SCAN", "program": "dft", "energy_above_hull_meV_per_atom": 60, "magnetic_order": "antiferromagnetic"}, "notes_on_the_results": {"notes": ["With 2% less and more volume (steps of 0.02 in ln V), and the shape and atoms relaxed, in the same magnetic order, the pressure changes by +4.26 and −3.79 GPa, which is a bulk modulus of 201 GPa. Each 1% of volume changes a by 0.33% and c by 0.34%.", "The integral of the spin density's size, which is 0.17 μB per atom, changes by −34.74% when squeezed and by +33.81% when stretched, so d ln m/d ln V is 17.14.", "The remaining notes are on the crystal's structure and ground state.", "DFT often gives a metal weak moments that the real one lacks, so this one's may not be real."]}, "run_times": {"this_property": ["r²SCAN relaxation in a fixed cell, 7 runs (16 atoms, 432 k-points, spin-polarised): from 99 s (2 steps) to 3.9 min (4 steps) on 16 vCPUs (AMD EPYC), summing to 17 min."]}}